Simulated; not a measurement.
{"formula": "KAuZrTe3", "space_group": "P2_1/m", "property": "Mössbauer parameters", "of": {"nucleus": "197Au"}, "method": {"name": "r²SCAN+rVV10", "program": "dft", "known_error": "Those of linear gold(I) were 11 to 38% too small, and those of square-planar gold(III) up to 1.9 mm/s off, most of all where the measured one is near zero."}, "notes": ["Spin–orbit coupling is left out, which can move the gradients at and beside Au and Te. In our tests it moved some heavy elements' by next to nothing, and Bi's in Bi₂Se₃ by over half.", "The remaining notes are on the crystal's structure and ground state.", "Without spin–orbit coupling, a narrow gap in r²SCAN+rVV10 of a compound of Sb, Te, Hg or Tl can be too wide as well as too narrow."], "values": {"sites": {"Au": {"isomer_shift_mm_per_s": null, "quadrupole_splitting_mm_per_s": 0.61, "Vzz_1e21_V_per_m2": 5.5, "asymmetry": 0.51, "Vzz_axis": "at 61° to its shortest bond (to Te)"}}}, "structure": {"cell": {"a": 8.635, "b": 4.175, "c": 10.71, "beta": 110.66}, "sites": [["K", "2e", 0.2402, 0.25, 0.2092], ["Au", "2e", 0.4159, 0.25, 0.8918], ["Zr", "2e", 0.7981, 0.25, 0.3262], ["Te", "2e", 0.4212, 0.25, 0.64], ["Te", "2e", 0.7713, 0.25, 0.0545], ["Te", "2e", 0.9441, 0.25, 0.626]], "relaxed_in": "r²SCAN+rVV10", "starting_structure": "a calculated one from the Alexandria database"}, "ground_state": {"method": "r²SCAN+rVV10", "program": "dft", "energy_above_hull_meV_per_atom": 0, "magnetic_order": "none"}, "notes_on_the_results": {"notes": ["The parameters are for atoms at rest. Velocities are for the γ ray of 77.3 keV. The splitting has the sign of eQVzz, for the ground level's tabulated quadrupole moment Q of +547 mb (Stone, IAEA, INDC(NDS)-0833, 2021).", "At Au the isomer shift comes out as −0.52 mm/s.", "By Löwdin's projections in the DFT code, Au's d orbitals hold 9.74 electrons, and dxy + dx²−y² − (dxz + dyz)/2 − dz² is 0.00, with z along the axis of Vzz. These counts move charge from anions to cations, so they compare only between sites with like neighbours, and to about 0.03 electron. A positive imbalance makes Vzz more positive, but uneven p orbitals, which aren't counted, often outweigh it.", "The isomer shift is against a source in Pt, from the density at the nucleus by a straight line that is fitted to the measured shifts of 12 sites. It misses those by nearly a fifth of their range, so the shift isn't given as a value."]}, "run_times": {"this_property": ["r²SCAN+rVV10 single point with electric field gradients (12 atoms, 546 k-points): 26 s on 16 vCPUs (Intel Xeon).", "r²SCAN+rVV10 single point with electric field gradients on a coarser k-mesh as a check (12 atoms, 240 k-points): 94 s on 4 vCPUs (Intel Xeon).", "r²SCAN+rVV10 single point (12 atoms, 240 k-points): 22 s on 16 vCPUs (AMD EPYC).", "Together these used 19 vCPU-minutes."]}}